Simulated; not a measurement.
{"formula": "GaAlBi2", "space_group": "I-42d", "property": "Bader charges", "method": {"name": "r²SCAN+rVV10, with Bader's analysis of the density", "program": "our DFT code", "known_error": "In our tests on over 100 crystals, our DFT code's and VASP's mean charges of an element differed by 0.01 e in the median, and by about 0.3 e at most, in perchlorates, where our DFT code's match a calculation with all the electrons."}, "notes": ["A Bader charge is not an oxidation state: in a salt it's usually smaller, and in an alloy it also counts how the atoms share the space.", "Our own script averages the atoms' charges, and gives any maximum of the density on a bond between two like atoms of a non-metal or metalloid to those atoms.", "Electrons between the atoms, as in an electride, count as an atom's unless the density has a maximum there.", "The values leave out spin–orbit coupling."], "caution": "The crystal's structure or ground state is in some doubt; see the notes after the results.", "structure": {"cell": {"a": 6.332, "c": 12.664}, "sites": [["Ga", "4a", 0, 0, 0], ["Al", "4b", 0, 0, 0.5], ["Bi", "8d", 0.2483, 0.25, 0.125]], "relaxed_in": "r²SCAN+rVV10", "starting_structure": "a calculated one from the Alexandria database"}, "values": {"mean_charges_e": {"Ga": 0.31, "Al": 1.53, "Bi": -0.92}, "mean_basin_volumes_Å3": {"Ga": 22.8, "Al": 13.5, "Bi": 45.3}}, "ground_state": {"method": "r²SCAN+rVV10", "program": "our DFT code", "energy_above_hull_meV_per_atom": 19, "magnetic_order": "none"}, "notes_on_the_results": {"notes": ["The remaining notes are on the crystal's structure and ground state.", "The ground state's bands, in r²SCAN+rVV10, touch or overlap only slightly, and that functional can close a real gap.", "Spin–orbit coupling takes the ground state's density of states at the Fermi level from 0.00 to 0.03 per eV per atom."]}, "run_times": {"this_property": ["Our DFT code, r²SCAN+rVV10 single point with Bader charges (8 atoms, 392 k-points): 38 s on 4 vCPUs (AMD EPYC)."]}}